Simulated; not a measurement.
{"material": "amorphous SiO₂", "defect": "interstitial Cu", "method": "These results are calculated by density functional theory, in the hybrid HSE06 unless a key names another functional. The film is modelled by 6 periodic cells, with no surface, which were chosen from 12 for a low energy, a wide gap and few dangling bonds. First the learned potential PET-MAD-S 1.6 quenched them from the melt at about 80 K/ps, with springs to keep hot anions from pairing. r²SCAN then aged each by keeping whichever of over 100 local disturbances lowered it, and r²SCAN+rVV10 relaxed it to zero stress. Plain r²SCAN then relaxed its atoms once more. Each site is a random hollow of a cell. The film only relaxes about the defect, and isn't melted or annealed with it, so an impurity that was there during growth may be bonded otherwise. The search can move the defect by a bond or more, and to another place at each charge. Our plane-wave PAW DFT code relaxed each charge at fixed volume and spin, first in r²SCAN (500 eV) from distorted starts and from the neighbouring charges' structures, and then in HSE06 (450 eV) from the best of those, at the k-point (¼, ¼, ¼), with Γ too for the band edges. Spin–orbit coupling and zero-point motion are left out. Charged cells have Kumagai and Oba's correction, and vertical levels that of Gake et al., both in our own code, with the film's dielectric constants from perturbation theory in r²SCAN, at Γ in one to three of its cells.", "known_error": "In our tests, mostly on vacancies, H and main-group guests in oxides and nitrides, a site's thermodynamic level in HSE06 moved by 0.05 eV in VASP at the same structures (root mean square), by 0.2 in a cell four times as large, and by 0.2 with 60% more starts, which moved a mean of six sites by 0.1. Most hardly moved, and a few by 1 eV or more. Those starts moved HSE06's vertical levels by 0.4 eV, and formation energies in both HSE06 and r²SCAN by 0.2, apart from two sites in Si₃N₄. Where we compared them, HSE06's gaps of such cells lay from about 1.5 eV under measured ones (SiO₂ and AlN) to about 1 over (Nb₂O₅), so whether a level near an edge is in a real film's gap isn't settled.", "check_against_measurements": "In HSE06, eleven vertical levels in amorphous oxides were 0.9 eV from measured absorption, photoemission and detrapping energies (root mean square), which misses our bar of 0.6, though an absorption also has the attraction that these leave out. The error in a change was 1.2 eV, against 2.1 for predicting none. HSE06's thermodynamic levels in two silicate glasses failed against redox potentials in melts: under 80% of pairs were in order, and changes were worse than predicting none. A melt compensates each charge and these cells don't, and the errors follow the defect's charge, by about 1 eV for each unit.", "warnings": ["Some of these results are doubtful; see the notes after them."], "definitions": "A level is the Fermi level at which two relaxed charges are equal in energy, whatever barrier lies between them. A vertical level keeps the atoms of its first charge, and has no attraction between electron and hole. Each method's edges are its own highest filled and lowest empty levels of the same cell with nothing added. They can be tail states, and they and the film's own traps can lie on the miscoordinated atoms that a fast quench leaves. U is the level at which a charge gains an electron less that at which it loses one. It is given only at sites where every carrier is on or beside the defect, and the spin on the Cu changes in both steps with no bond between anions made or broken, so its mean needn't be the difference of the mean levels. A carrier counts as spread if under about half of it lies in a sphere of 15 atoms' volume. So small a cell can't hold a shallow, hydrogen-like state. A state with no unpaired electron is spin-restricted. Each method has its own state of each charge, which is the lowest that it found, except that one with a spread carrier has to be 0.7 eV lower to count, and one with a carrier trapped elsewhere 0.5 eV. Charges that weren't tried can be lower, as the film itself can trap further carriers. A bond is any contact within 0.45 Å of the covalent radii's sum that no third atom bridges at over 80°. Formation energies have the Fermi level at the method's own valence edge, and exchange atoms with fcc Cu. They leave out what the glass itself gained, where undoing the defect shows a gain. If the Cu held all the change, its formal valence would be the charge. An atom's spin or share is that in its Voronoi cell.", "charges_tried": ["+2", "+1", "0", "−1"], "charges_left_out_as_too_large_for_the_cell": ["+3"], "site": "6 of 6", "place_angstrom": [9.27, 2.03, 9.67], "the_host_cells_atoms_by_number_of_bonds_in_r2scan": {"O": {"2": 72}, "Si": {"4": 36}}, "structure_before_relaxing_made_from_the_r2scan_host": {"lattice_angstrom": [[11.895, -0.315, -0.535], [-0.315, 11.763, -0.245], [-0.535, -0.245, 11.568]], "positions_angstrom": {"O1": [7.01, 2.31, 7.44], "O2": [3.79, 7.68, 5.48], "O3": [6.27, 6.72, 5.61], "O4": [5.13, 6.77, 0.76], "O5": [3.93, 9.84, 2.13], "O6": [6.2, 2.15, 0.77], "O7": [4.77, 0.91, 2.58], "O8": [8.99, 0.63, 6.83], "O9": [10.83, 5.07, 5.82], "O10": [11.4, 1.51, 8.77], "O11": [4.18, 3.23, 3.4], "O12": [0.66, 2.2, 5.0], "O13": [10.05, 10.08, 6.47], "O14": [0.04, 6.63, 8.41], "O15": [2.13, 10.5, 0.28], "O16": [8.41, 5.44, 6.81], "O17": [2.08, 1.24, 6.97], "O18": [3.14, 10.77, 6.29], "O19": [2.69, 3.73, 0.5], "O20": [10.22, 3.77, 8.01], "O21": [8.09, 3.7, -0.16], "O22": [11.34, 9.87, 0.41], "O23": [8.19, 1.07, -0.55], "O24": [7.39, 6.51, 1.95], "O25": [7.14, 1.1, 5.07], "O26": [2.71, 5.65, 10.67], "O27": [1.07, 5.8, 0.58], "O28": [11.13, 7.71, 5.82], "O29": [10.66, 0.18, 4.89], "O30": [2.34, 1.82, 2.39], "O31": [4.39, 5.68, 4.0], "O32": [10.57, 6.44, 10.13], "O33": [2.72, 7.92, 7.86], "O34": [10.15, 0.17, 10.63], "O35": [3.76, 1.35, 0.21], "O36": [8.92, 3.07, 5.81], "O37": [5.31, 3.92, 5.64], "O38": [3.78, 5.61, 7.1], "O39": [8.96, 4.37, 2.26], "O40": [5.44, 11.28, 0.52], "O41": [9.53, -0.34, 1.28], "O42": [0.64, 4.11, 9.96], "O43": [2.88, 8.02, 0.55], "O44": [6.59, 4.36, 3.34], "O45": [10.07, 8.13, 8.19], "O46": [5.7, 10.63, 5.77], "O47": [10.46, 4.79, 0.2], "O48": [4.04, 7.93, 10.1], "O49": [5.84, 2.22, 9.77], "O50": [2.49, 10.02, 9.41], "O51": [0.55, 3.34, 7.46], "O52": [8.44, 6.0, 4.28], "O53": [2.68, 3.6, 5.96], "O54": [6.37, 9.0, 1.28], "O55": [4.45, 3.1, 7.88], "O56": [3.46, 1.0, 4.77], "O57": [0.42, 8.62, 10.13], "O58": [10.0, 2.28, 0.91], "O59": [5.52, 7.82, 3.32], "O60": [1.1, 1.72, 0.12], "O61": [11.25, 7.17, 1.14], "O62": [8.12, 10.59, 4.76], "O63": [6.15, 10.86, 3.13], "O64": [8.51, 7.96, 6.07], "O65": [1.36, 9.08, 2.39], "O66": [5.13, 0.51, 7.88], "O67": [4.7, 9.65, 8.07], "O68": [0.16, 11.23, 9.79], "O69": [-0.16, 0.5, 3.05], "O70": [0.94, 11.39, 4.85], "O71": [10.65, 9.41, 2.6], "O72": [1.41, 6.48, 6.14], "Si73": [6.69, 2.12, 11.11], "Si74": [2.58, 0.16, 5.86], "Si75": [11.22, 7.31, 8.96], "Si76": [-0.22, 8.99, 2.05], "Si77": [2.59, 9.38, 1.37], "Si78": [11.45, 6.03, 0.0], "Si79": [4.05, 4.07, 6.67], "Si80": [5.48, 10.26, 1.8], "Si81": [9.93, 8.48, 6.62], "Si82": [5.12, 0.99, 1.01], "Si83": [1.14, 10.05, 10.3], "Si84": [6.65, 11.24, 4.6], "Si85": [9.39, 3.79, 0.82], "Si86": [8.01, 1.81, 6.27], "Si87": [10.57, 10.74, 1.59], "Si88": [7.88, 6.53, 5.71], "Si89": [9.61, 0.86, 0.18], "Si90": [4.62, 10.83, 6.95], "Si91": [1.51, 4.69, 11.2], "Si92": [9.32, 11.23, 5.64], "Si93": [5.01, 7.03, 4.63], "Si94": [6.11, 7.49, 1.82], "Si95": [2.91, 6.91, 6.63], "Si96": [7.85, 5.31, 2.94], "Si97": [2.47, 2.16, 0.8], "Si98": [-0.25, 3.35, 8.85], "Si99": [0.13, 0.71, 4.62], "Si100": [1.46, 2.62, 6.36], "Si101": [9.59, 4.33, 6.61], "Si102": [5.17, 4.27, 4.07], "Si103": [5.61, 2.02, 8.21], "Si104": [-0.3, 0.79, 10.53], "Si105": [3.52, 8.88, 8.88], "Si106": [3.64, 1.73, 3.36], "Si107": [3.45, 6.96, 11.27], "Si108": [-0.07, 6.61, 6.78], "Cu109": [9.27, 2.03, 9.67]}}, "gap_in_hse06_ev": 7.48, "gap_in_r2scan_ev": 6.37, "levels": [{"charges": "+2/+1", "above_valence_edge_in_hse06_ev": 0.69, "below_conduction_edge_in_hse06_ev": 6.8, "above_valence_edge_in_r2scan_ev": -0.11}, {"charges": "+1/0", "above_valence_edge_in_hse06_ev": 5.31, "below_conduction_edge_in_hse06_ev": 2.18, "above_valence_edge_in_r2scan_ev": 4.6}, {"charges": "0/−1", "above_valence_edge_in_hse06_ev": 5.63, "below_conduction_edge_in_hse06_ev": 1.86, "above_valence_edge_in_r2scan_ev": 4.39}], "vertical_levels": [{"from_charge": "+2", "to_charge": "+1", "above_valence_edge_in_hse06_ev": 2.24, "below_conduction_edge_in_hse06_ev": 5.25}, {"from_charge": "+1", "to_charge": "+2", "above_valence_edge_in_hse06_ev": -0.75, "below_conduction_edge_in_hse06_ev": 8.23, "notes_on_hse06": ["Here it lies within the valence band."]}, {"from_charge": "+1", "to_charge": "0", "above_valence_edge_in_hse06_ev": 7.07, "below_conduction_edge_in_hse06_ev": 0.41}, {"from_charge": "0", "to_charge": "+1", "above_valence_edge_in_hse06_ev": 2.98, "below_conduction_edge_in_hse06_ev": 4.51}, {"from_charge": "0", "to_charge": "−1", "above_valence_edge_in_hse06_ev": 7.32, "below_conduction_edge_in_hse06_ev": 0.16}, {"from_charge": "−1", "to_charge": "0", "above_valence_edge_in_hse06_ev": 3.17, "below_conduction_edge_in_hse06_ev": 4.31}], "u_by_charge_in_hse06_ev": {"+1": 4.62, "0": 0.32}, "states_in_hse06": [{"charge": "+2", "unpaired_electrons": 1, "carriers": "on or beside the defect", "lowest_of_the_charges_tried_at_fermi_levels": "below 0.69 eV", "formation_energy_in_r2scan_ev": -0.9, "correction_included_in_hse06_ev": 2.0, "bonds_of_the_added_Cu": "O at 1.96, O at 1.96, O at 2.08, O at 2.10 Å", "atoms_with_most_spin": [{"atom": "Cu109", "spin": 0.76}], "other_minima": [{"uncorrected_energy_over_this_in_hse06_ev": 0.09, "unpaired_electrons": 1}], "unpaired_electrons_tried_in_either_method": [1], "starts": {"HSE06": 2, "r²SCAN": 15}, "largest_force_ev_per_angstrom": 0.01, "relaxed_positions_of_atoms_that_moved_over_0.15_angstrom": {"O1": [7.18, 2.02, 7.77], "O6": [6.35, 2.04, 0.8], "O8": [9.01, 0.6, 7.01], "O10": [11.59, 1.53, 8.63], "O22": [11.41, 10.03, 0.39], "O23": [8.3, 1.26, -0.9], "O29": [10.61, 0.3, 5.02], "O34": [10.05, 0.39, 10.24], "O41": [9.59, -0.26, 1.02], "O44": [6.53, 4.35, 3.2], "O49": [5.69, 2.27, 9.83], "O51": [0.68, 3.51, 7.44], "O55": [4.57, 3.1, 7.77], "O58": [9.99, 2.36, 0.77], "O61": [11.24, 7.3, 1.06], "O69": [-0.36, 0.62, 3.12], "Si89": [9.67, 0.98, 0.02], "Si104": [-0.19, 0.81, 10.39], "Cu109": [8.56, 0.91, 8.89]}}, {"charge": "+1", "unpaired_electrons": 0, "carriers": "on or beside the defect", "lowest_of_the_charges_tried_at_fermi_levels": "above 0.69 eV and below 5.31 eV", "formation_energy_in_r2scan_ev": -1.01, "correction_included_in_hse06_ev": 0.58, "bonds_of_the_added_Cu": "O at 1.93, O at 1.96 Å", "other_minima": [{"uncorrected_energy_over_this_in_hse06_ev": 0.07, "unpaired_electrons": 0}, {"uncorrected_energy_over_this_in_hse06_ev": 0.22, "unpaired_electrons": 0}], "unpaired_electrons_tried_in_either_method": [0, 2], "starts": {"HSE06": 3, "r²SCAN": 16}, "largest_force_ev_per_angstrom": 0.013, "relaxed_positions_of_atoms_that_moved_over_0.15_angstrom": {"O5": [3.92, 9.98, 2.05], "O6": [6.46, 2.26, 0.75], "O7": [4.98, 1.19, 2.64], "O11": [3.94, 3.35, 3.42], "O21": [8.36, 3.67, -0.45], "O23": [8.31, 1.03, -0.65], "O29": [10.73, 0.14, 5.02], "O30": [2.43, 1.7, 2.28], "O34": [10.28, 0.17, 10.8], "O35": [4.0, 1.46, 0.2], "O39": [8.75, 4.32, 2.16], "O40": [5.6, 11.42, 0.6], "O44": [6.42, 4.4, 3.26], "O45": [9.97, 8.01, 8.22], "O47": [10.56, 4.75, 0.33], "O60": [1.32, 1.69, -0.05], "Si73": [6.82, 2.09, 11.0], "Si82": [5.33, 1.14, 1.07], "Si97": [2.62, 2.15, 0.73], "Si102": [5.01, 4.33, 4.04], "Cu109": [8.87, 3.77, 9.5]}}, {"charge": "0", "unpaired_electrons": 1, "carriers": "on or beside the defect", "lowest_of_the_charges_tried_at_fermi_levels": "above 5.31 eV and below 5.63 eV", "formation_energy_in_r2scan_ev": 3.59, "bonds_of_the_added_Cu": "none", "atoms_with_most_spin": [{"atom": "Cu109", "spin": 0.8}], "unpaired_electrons_tried_in_either_method": [1], "starts": {"HSE06": 1, "r²SCAN": 24}, "largest_force_ev_per_angstrom": 0.006, "relaxed_positions_of_atoms_that_moved_over_0.15_angstrom": {"Cu109": [7.11, 6.58, 9.64]}}, {"charge": "−1", "unpaired_electrons": 0, "carriers": "on or beside the defect", "lowest_of_the_charges_tried_at_fermi_levels": "above 5.63 eV", "formation_energy_in_r2scan_ev": 7.98, "correction_included_in_hse06_ev": 0.26, "bonds_of_the_added_Cu": "O at 1.85, Si at 2.15 Å", "other_minima": [{"uncorrected_energy_over_this_in_hse06_ev": 0.69, "unpaired_electrons": 0}], "unpaired_electrons_tried_in_either_method": [0], "starts": {"HSE06": 2, "r²SCAN": 34}, "largest_force_ev_per_angstrom": 0.015, "relaxed_positions_of_atoms_that_moved_over_0.15_angstrom": {"O2": [3.33, 7.61, 5.07], "O3": [6.02, 7.95, 4.73], "O4": [5.3, 6.8, 0.22], "O5": [3.89, 10.07, 1.98], "O6": [6.51, 2.24, 0.84], "O7": [5.01, 1.15, 2.66], "O9": [10.68, 4.94, 5.93], "O10": [11.51, 1.33, 8.7], "O11": [4.05, 3.35, 3.48], "O15": [2.12, 10.46, 0.1], "O16": [6.38, 6.5, 6.83], "O18": [3.23, 10.81, 6.17], "O20": [10.29, 3.55, 8.15], "O21": [8.21, 3.89, -0.12], "O23": [8.42, 1.27, -0.63], "O24": [7.01, 6.46, 2.1], "O26": [2.66, 5.64, 10.52], "O28": [10.92, 7.6, 5.82], "O30": [2.49, 1.76, 2.24], "O31": [4.69, 5.68, 4.19], "O32": [10.46, 6.29, 10.13], "O33": [2.61, 8.03, 7.5], "O34": [10.41, 0.5, 10.95], "O35": [4.12, 1.45, 0.21], "O38": [3.63, 5.67, 6.95], "O39": [8.9, 4.67, 2.39], "O40": [5.72, 11.39, 0.67], "O42": [0.7, 3.94, 9.99], "O43": [3.02, 8.06, 0.44], "O44": [6.6, 4.12, 3.37], "O45": [9.92, 8.03, 8.19], "O46": [5.83, 10.79, 5.96], "O47": [10.6, 4.77, 0.46], "O48": [3.85, 7.92, 9.78], "O49": [5.92, 2.35, 9.82], "O50": [2.21, 9.95, 9.17], "O52": [7.89, 6.11, 4.51], "O55": [4.46, 3.26, 8.0], "O57": [0.26, 8.48, 10.18], "O58": [9.84, 2.38, 1.24], "O59": [4.58, 7.59, 2.63], "O60": [1.55, 1.57, -0.18], "O63": [6.02, 10.78, 3.29], "O64": [8.32, 8.16, 6.04], "O66": [4.98, 0.63, 7.99], "O67": [4.59, 9.76, 8.08], "O68": [-0.13, 11.03, 9.8], "O72": [1.19, 6.38, 6.07], "Si73": [6.87, 2.29, 11.1], "Si75": [11.08, 7.2, 8.95], "Si77": [2.64, 9.41, 1.22], "Si81": [9.78, 8.43, 6.62], "Si82": [5.42, 1.11, 1.11], "Si83": [0.97, 9.93, 10.2], "Si85": [9.37, 3.94, 1.03], "Si88": [7.15, 7.13, 5.61], "Si89": [9.69, 1.04, 0.33], "Si93": [4.65, 7.27, 4.21], "Si94": [5.83, 7.43, 1.6], "Si95": [2.7, 6.88, 6.39], "Si96": [7.63, 5.36, 3.12], "Si97": [2.73, 2.15, 0.69], "Si98": [-0.18, 3.2, 8.86], "Si101": [9.47, 4.27, 6.89], "Si105": [3.33, 8.91, 8.63], "Si107": [3.43, 6.97, 11.0], "Si108": [-0.26, 6.5, 6.78], "Cu109": [7.77, 5.45, 7.47]}}], "notes_on_the_results": {"warnings": ["HSE06 often shares a hole between two O in silica, as at five of our six sites of Al there, where spin resonance finds it on one."]}}